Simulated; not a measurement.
{"formula": "MnCo2Ni5", "space_group": "Fmm2", "property": "orbital make-up of the electronic states", "method": {"name": "r²SCAN, with Löwdin's projections of the states", "program": "our DFT code", "known_error": "In our tests on 61 crystals, our DFT code and VASP agreed within 0.05 eV on a centre and 1 point on a share nine times in ten, but another choice of orbitals often changes a share by 10 to 60% of itself, and typically moves a centre by 0.1 eV, or by 0.3 for an early metal's d and 0.7 for a metal's p."}, "notes": ["Our DFT code projects the states on free atoms' orbitals, made orthogonal by Löwdin's method, and our own script averages over energy, so counts and shares are approximate.", "A shell's centre is the mean energy of the middle 80% of its filled states, over all its element's atoms, and its marks are the means around their 10% and 90% points. Its count includes its share of the bonds, so a formally empty shell has one too.", "Energies are from the Fermi level, and states are counted down to −12 eV. A shell may have gaps between its marks, so its centre is a mean and needn't be a level. Weight in a distant band can pull a mark far out, and the centre too.", "Densities of states are of both spins, and are converged to about 5%, except beside narrow peaks and in dips. Those at the Fermi level are averaged over about 0.1 eV, so beside a steep edge they take in its tail.", "The rest of the states lies in shells that aren't named, such as most elements' outer s, or in no orbital, as between the atoms. Most metals' empty p shells aren't projected on, so their neighbours' counts and shares take in part of that weight.", "The remaining notes are on the crystal's structure and ground state.", "r²SCAN puts the magnetic metals Cr, Fe and Co too low in energy beside many of their compounds, so one that has been made can seem unstable, most of all where that element is among its competing phases.", "r²SCAN can give a metal moments that are too large, or that the real one lacks, and can choose the wrong order."], "values": {"filled_shells": {"Mn 3d": {"electrons_per_atom": 5.7, "centre_eV": -2.7, "lower_mark_eV": -4.9, "upper_mark_eV": -1.0}, "Co 3d": {"electrons_per_atom": 7.7, "centre_eV": -2.93, "lower_mark_eV": -4.9, "upper_mark_eV": -0.9}, "Ni 3d": {"electrons_per_atom": 8.8, "centre_eV": -2.42, "lower_mark_eV": -4.4, "upper_mark_eV": -0.9}}, "states_at_the_fermi_level_per_eV_per_atom": 0.74, "mean_states_per_eV_per_atom_in_ranges_from_the_fermi_level": {"−1.5 to 0 eV": 1.45, "−0.3 to 0 eV": 0.69, "0 to 0.3 eV": 0.94, "0 to 1.5 eV": 0.75}, "shares_at_the_fermi_level_percent": {"Ni 3d": 51, "Co 3d": 31, "Mn 3d": 4, "the rest": 13}, "states_at_the_fermi_level_per_eV_per_atom_of_its_element": {"Mn 3d": 0.26, "Co 3d": 0.92, "Ni 3d": 0.61}}, "structure": {"cell": {"a": 4.951, "b": 8.158, "c": 8.679}, "sites": [["Mn", "4a", 0, 0, 0], ["Co", "8c", 0, 0.241, 0.3347], ["Ni", "4a", 0, 0, 0.5014], ["Ni", "8b", 0.25, 0.25, 0.085], ["Ni", "8d", 0.2475, 0, 0.7504]], "relaxed_in": "r²SCAN", "starting_structure": "a calculated one from the Alexandria database"}, "ground_state": {"method": "r²SCAN", "program": "our DFT code", "energy_above_hull_meV_per_atom": 47, "magnetic_order": "ferromagnetic"}, "notes_on_the_results": {"notes": ["Within 1.5 eV of the Fermi level the density of states, per eV and atom and averaged over about 0.1 eV, is highest (3.11) at the lower end of that range. Within 1.5 eV of the Fermi level it is lowest (0.32) at +1.45 eV."]}, "run_times": {"this_property": ["Our DFT code, r²SCAN single point with density of states (8 atoms, 9×9×9 k-mesh, 17×17×17 k-mesh for the density of states, spin-polarised): 2.0 min on 16 vCPUs (AMD EPYC)."]}}